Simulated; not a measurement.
{"formula": "CsPbCl3", "space_group": "Pm-3m", "property": "spin–orbit splittings at the band edges", "method": {"name": "r²SCAN with spin–orbit coupling", "program": "dft", "known_error": "In our tests on 11 semiconductors with no atom heavier than tellurium, r²SCAN's split-off energies were typically 5% under the measured ones (in Carrier and Wei, arXiv:cond-mat/0403409), while its gaps are usually too narrow, and its spin splittings have had only one test against measurement (Sakano et al., arXiv:1205.3005)."}, "notes": ["The bands, and so the gap, were made self-consistent with spin–orbit coupling, with no atom moved.", "The crystal has an inversion, which with time reversal keeps every level twofold, so no band's spins are split.", "The remaining notes are on the crystal's structure and ground state.", "A real form can lie above another if it is made at high pressure or temperature. DFT can also misrank two forms, as r²SCAN puts rutile above anatase, and hcp Co above bcc.", "Without spin–orbit coupling, the gap in r²SCAN+rVV10 of a halide of Tl or Pb is typically about 10% too narrow.", "With spin–orbit coupling a gap in r²SCAN+rVV10 is usually too narrow, so it needn't be nearer the real one than the gap without."], "caution": "The crystal's structure or ground state is in some doubt; see the notes after the results.", "values": {"r²SCAN_gap_without_the_coupling_eV": 2.35, "r²SCAN_gap_with_the_coupling_eV": 1.07, "valence_top_at": "R", "conduction_bottom_at": "R", "valence_spin_splitting_meV": 0, "valence_spin_splitting_coefficient_α_eV_Å": 0, "conduction_split_off_energy_eV": 1.7, "conduction_spin_splitting_meV": 0, "conduction_spin_splitting_coefficient_α_eV_Å": 0}, "structure": {"cell": {"a": 5.627}, "sites": [["Cs", "1a", 0, 0, 0], ["Pb", "1b", 0.5, 0.5, 0.5], ["Cl", "3c", 0, 0.5, 0.5]], "relaxed_in": "r²SCAN+rVV10", "starting_structure": "a calculated one from the Materials Project"}, "ground_state": {"method": "r²SCAN+rVV10", "program": "dft", "energy_above_hull_meV_per_atom": 27, "magnetic_order": "none"}, "notes_on_the_results": {"notes": ["Without the coupling, the conduction edge at R is a threefold level. With it, the edge there is twofold, counting spins, and a fourfold level lies 1.70 eV higher, which is the split-off energy.", "Without the coupling, the valence edge isn't a threefold level that lies clear of the other bands, so it gets no split-off energy.", "The remaining notes are on the crystal's structure and ground state.", "Another structure of this formula, one built by analogy with a form of CsPbBr₃, in space group Pnma, lies 17 meV per atom below the crystal."]}, "run_times": {"this_property": ["r²SCAN single point, 2 runs (5 atoms): 5 s (54 k-points) and 6 s (256 k-points) on 4 vCPUs (AMD EPYC).", "r²SCAN single point with band energies, 2 runs (5 atoms, 54 k-points): 6 s (bands at 11 k-points) and 8 s (bands at 36 k-points) on 4 vCPUs (AMD EPYC).", "r²SCAN+SOC single point with band energies (5 atoms, 54 k-points, with a search for the band edges over many further k-points): 8 s on 16 vCPUs (AMD EPYC).", "Together these used 3.8 vCPU-minutes."]}}